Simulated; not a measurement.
{"formula": "YNi", "space_group": "Pnma", "property": "the formation energy and the cohesive energy", "method": {"name": "the RPA on formation and cohesion, starting from the crystal as relaxed in r²SCAN", "program": "VASP 6.6.1", "as_run": ["VASP calculated the energy by the RPA, with exact exchange, on r²SCAN's orbitals, for the structure that r²SCAN relaxed, and moved no atom."], "by_quantity": ["formation energy, cohesive energy: RPA"], "in_general": "Exact exchange plus correlation in the random-phase approximation (RPA), on r²SCAN's orbitals, for the relaxed crystal, its elements and most free atoms, without vibrations. It takes metals and magnets. In our tests it missed 41 measured formation enthalpies by 0.05 eV per atom on average, and r²SCAN by 0.07. Twelve light insulators' cohesive energies were 0.1 to 0.4 eV per atom below the measurements in Goldzak et al. (2022). VASP gives the exchange and correlation energies. In a second check, our DFT code repeats them for the crystal and most elements, but no free atom. Our own scripts combine and extrapolate runs with several cutoffs, k-meshes, boxes and frozen cores.", "caveats": ["The error is judged from the changes with the k-mesh and from tests against a second program. The cohesive energy's error also has an allowance for the free atoms, which is largest, and partly a guess, for an open d shell. Both errors leave out the RPA's own error.", "The RPA's orbitals, r²SCAN's and not PBEsol's, were chosen here partly because they matched measured energies and volumes slightly better, in tests that may have included this crystal."]}, "notes": ["VASP calculated the energy by the RPA, with exact exchange, on r²SCAN's orbitals, for the structure that r²SCAN relaxed, and moved no atom.", "The error is judged from the changes with the k-mesh and from tests against a second program. The cohesive energy's error also has an allowance for the free atoms, which is largest, and partly a guess, for an open d shell. Both errors leave out the RPA's own error. Between two forms of one formula the elements cancel, which usually leaves an error of 0.01 to 0.025 eV per atom. The calculations went as far as 48 k-points for YNi, with reduced cutoffs on the finest mesh."], "structure": {"cell": {"a": 7.184, "b": 4.072, "c": 5.493}, "sites": [["Y", "4c", 0.1803, 0.25, 0.1322], ["Ni", "4c", 0.035, 0.25, 0.6182]], "relaxed_in": "r²SCAN", "starting_structure": "a measured one from the Crystallography Open Database"}, "values": {"formation_energy_by_the_RPA_in_eV_per_atom": -0.44, "cohesive_energy_by_the_RPA_in_eV_per_atom": 4.7}, "notes_on_the_results": {"notes": ["Formation energy by the RPA: −0.44 ± 0.04 eV per atom, from hcp Y (space group P6_3/mmc) and ferromagnetic fcc Ni (space group Fm-3m), whose energies were found beforehand. r²SCAN makes the moments of metallic Ni too large, so the magnetic part of its energy is the RPA's on PBEsol's orbitals, which in VASP changes the metal's energy by only 0.001 eV for each Ni atom. Solid Y and Ni are as r²SCAN+rVV10 relaxed them.", "r²SCAN itself gives a formation energy of −0.374 eV per atom. From the RPA's forms of the elements, without the false moments that it gives metallic Y, it would give about −0.39.", "Cohesive energy by the RPA: 4.70 ± 0.33 eV per atom, from free atoms, without zero-point motion. For comparison, it gives 4.3 ± 0.3 for hcp Y and 4.3 ± 0.6 for ferromagnetic fcc Ni, in eV per atom.", "r²SCAN itself gives a cohesive energy of 4.76 eV per atom."], "on_the_method": {"uncertainty_of_the_calculation": {"formation energy": "0.04 eV per atom", "cohesive energy": "0.33 eV per atom"}}}, "run_times": {"this_calculation": ["Choice of k-meshes: 1 s on 4 vCPUs (AMD EPYC).", "VASP, r²SCAN ground state (8 atoms, 2,592 k-points): 35 min on 16 vCPUs (AMD EPYC).", "VASP, RPA@r²SCAN total energy with its ground state (8 atoms, 8 k-points, 460 eV cutoff, all bands, 307 eV response cutoff): 78 min on 32 vCPUs (AMD EPYC).", "VASP, RPA@r²SCAN total energy at reduced cutoffs with its ground state (8 atoms, 8 k-points, 380 eV cutoff, bands to 189 eV, 129 eV response cutoff): 5.6 min on 16 vCPUs (AMD EPYC).", "VASP, RPA@r²SCAN total energy at reduced cutoffs with its ground state, 2 runs (8 atoms, 380 eV cutoff, bands to 189 eV, 129 eV response cutoff): 21 min (24 k-points) and 34 min (48 k-points) on 32 vCPUs (AMD EPYC).", "Together these used 82 vCPU-hours."]}}